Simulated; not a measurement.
{"title": "A matched pair for the selective deposition of Mo: MoCl₅, with Si(nPr)Cl₃ as the inhibitor, on Mo(110) and on SiO₂", "precursor": "MoCl₅ [molybdenum pentachloride]", "inhibitor": "Si(nPr)Cl₃ [trichloro(propyl)silane]", "series": ["Selective deposition: MoCl₅ [molybdenum pentachloride], after each inhibitor, on two surfaces. The first is bare Mo(110), and the second is amorphous SiO₂ with 4.1 OH per nm²"], "method": "Plane-wave PAW DFT, on periodic slabs. Learned potentials quenched any glass and proposed the poses and paths, and r²SCAN+rVV10 refined the lowest, so it gives the structures, bond lengths and charges. The other functionals' energies are single points on those structures, with hybrids only where the slab has a gap. A lower pose or path may exist, and only a few sorts of first reaction were searched. On a layer those were up to three sorts at what is left of the surface, and one attack on the inhibitor.", "known_errors": "Such calculations failed our test of whether they predict a measured selectivity. A kinetic rule, which we fixed beforehand, turned their energies into a call of growth on one surface, on the other, or with no selectivity. It was right for 22 of 50 published cases (44%), where always saying “no selectivity” is right for 25. Of the 25 selective cases it got 6 and had 3 backwards, and it called 9 of the other 25 selective. Where all the functionals agreed it was right for 19 of 38. On 24 further cases it got 11, as does that same guess. This tests the slabs, the energies and that rule together, and says nothing of any one energy's accuracy. The simpler comparisons of rates that are given here weren't tested themselves, and neither they nor the methods' agreement should be read as a forecast of whether or where a film grows. Each surface is one small, ideal patch, which is taken to stay as it is. A rate is that of the most reactive site that was found, however scarce, so a face with few such sites can seem as reactive as one with many. Steps, grain boundaries, dirt, later reactions, the precursor's decomposition in the gas and the growth of nuclei are left out, so a ratio of first steps' rates isn't a film's selectivity. This method's transition states missed our check against measurements: r²SCAN+rVV10 put 18 of 19, mostly of small molecules on silicon and metals, lower against the gas than experiments do, and was off by 0.38 eV on average (76% of their mean size, or 3.7 decades in a rate at 250 °C), and rev-vdW-DF2 by 0.30 eV (59%). A second check judged r²SCAN+rVV10's mean errors by pass marks that we fixed beforehand. Its measurements are mostly of small molecules, and its desorptions mostly of weakly bound ones, near 200 K. The 55 free-energy barriers to desorption from metals were 22% off, mostly too high, which passes, but is no better than guessing one value for all (rev-vdW-DF2 was 30% off, mostly too low, and misses). Without Au and Ag r²SCAN+rVV10's error is 32%, which would miss. The 31 on bare oxides and graphite were 18% off, which passes (rev-vdW-DF2 was 29% off, and misses). The 20 prefactors of desorption were 1.5 decades off, mostly too high, which only just passes, but is no better than guessing one value for all. The 16 free-energy barriers to a first reaction on metals were 26% off, mostly too low, which misses (rev-vdW-DF2 was 26% off, mostly too low, and misses). The 14 free-energy barriers to a layer's decomposition on metals were 51% off, mostly too high, which misses, and is no better than guessing one value for all (rev-vdW-DF2 was 50% off, and misses). The worst was four times too high, in a perfect layer that left its fragments no free site, and 3 more layers gave no value. The 10 chances that a precursor reacts at a collision were 4.2 decades off, too high in 8, which misses, and is no better than guessing one value for all (rev-vdW-DF2 was 4.0 decades off, too high in 8, and misses). About half of those references are our estimates from the dose that saturates a face, whereas the calculation is for its best site. The 12 chances that H₂ or CH₄ reacts at a collision with a metal were 1.6 decades off, too high in 12, which passes (rev-vdW-DF2 was 1.0 decades off, too high in 10, and passes). The 43 full layers' densities were 27% off, which misses. On metals the outcome was right for 42 of 43 molecules that react on heating, and 18 of 27 that leave whole, which misses. Another 5 of its slowest cases hadn't ended. No rate was checked for a precursor of Mo, Ru or Hf, on a native oxide, or for any precursor on a layer. The SiO₂ slab isn't in its lowest form. The values here count from the slab as it was prepared, unless they say otherwise.", "definitions": "Energies are electronic ones, in eV, with no zero-point term. A binding energy, a top and a reaction energy count from the surface and the molecule apart, and are negative where they lie lower. A reaction's top is its highest saddle, or what stands in for one, and its products may lie higher still. Its barrier is that top above the whole molecule's bound state, as it's given. No barrier was searched between that state and the gas or a path's start, so the desorption barrier is taken as the binding's size. A reaction's values are those of the site where its path was followed, and its product may lie lower at another. A table of the fastest reaction's rates takes each method's own fastest at each temperature. But on a layer each reaction's way in from the gas was followed too, and gives the top where it's the harder step. A layer's loss counts from the intact layer, with any co-reactant apart. It's that of one of the better-held molecules, so a weaker one may go sooner, and the last ones later. A method that has no value for it is given r²SCAN+rVV10's in the fates. Those and the uptakes are a freshly dosed layer's, before any co-reactant. A star marks what is bound to the surface, and ·H a molecule or ligand that has taken up a hydrogen.", "rates": {"about": "Rates are by transition-state theory, from each named method's energies on r²SCAN+rVV10's structures, with a value for each temperature. The spread is the range of the methods' logarithms. rev-vdW-DF2 and optB88-vdW are close kin, so their agreement shows little. Gases are ideal, with their translation, rigid rotation, symmetry number and spin. Calculated vibrations are r²SCAN+rVV10's harmonic ones, of the whole molecule and of the surface's light atoms that it engages. A small imaginary one counts as real, and any under 50 cm⁻¹ is raised to that. Vibrations from the clean face are r²SCAN+rVV10's harmonic ones for the same sort of state without the inhibitor, so they leave out any entropy that crowding takes. Estimated vibrations come from a rule of ours, which turns a gas's rigid motions into soft vibrations and is fitted to calculated ones, so their prefactors are only typical ones. On 919 calculated states, most of them outside that fit, it misses the free energy's thermal part by 12% on average (about 13-fold in a rate at 280 °C), and by far more with bulky ligands, so it's shifted to match a like calculated state where there is one. Every site is taken to cover 0.2 nm², to match the calculated one, to ignore its neighbours and to trap each molecule that strikes it while it's empty. Desorption follows from that by detailed balance. “At once” marks a constant over kT/h, about 10¹³ s⁻¹, where this theory fails and no spread is given. A reaction's rate is how fast an unreacted site is converted for good, if that were its only reaction. A product can fall back until its by-product leaves, or until a further step uses it up, which is assumed to take a second. Only the time that a site spends unreacted is counted, so a rate can exceed that step's. A reaction with no barrier, whose product lies below the bound molecule, is taken straight from the gas, with no wait as that molecule, so its rate is an upper limit. The rate includes the wait for a molecule, so it can't exceed the collisions, and methods that all reach that limit may still differ on the barrier. Tunnelling, other conformers and a weakly bound molecule's free gliding are left out, so the spread isn't the whole error. These are single steps on an ideal face, and not rates of growth.", "celsius": [250, 400, 550], "pressures_Pa": {"precursor": 10, "inhibitor": 100}}, "surfaces": {"Mo(110)": {"is": "bare Mo(110)", "work_function_eV": {"r²SCAN+rVV10": 4.74}}, "SiO₂": {"is": "amorphous SiO₂ with 4.1 OH per nm²", "note": "This is one patch of 1.5 nm² of one glass, whose sites differ from each other and from other patches'. It has strained small rings, and hollows about 5 Å deep.", "slab's_band_edges_from_the_vacuum_eV": {"r²SCAN+rVV10": {"highest_filled": -8.15, "lowest_empty": -1.93}, "HSE06-D3(BJ)": {"highest_filled": -9.09, "lowest_empty": -1.75}}}}, "precursor_on_the_clean_surfaces": {"Mo(110)": {"cell": "1.12 nm², 64 atoms before the gas, 3×3 k-points and 510 eV", "doubts": ["Some of these results are doubtful; see the notes after them."], "whole_molecule": {"held_by": "4 bonds between its Mo and the face's Mo and 8 bonds between its Cl and the face's Mo", "shortest_distances_Å": {"its Mo to the face's Mo": 2.58, "its Cl to the face's Mo": 2.41}, "its_most_stretched_bond": "Mo–Cl, by 16%", "bader_charge_of_the_bound_molecule_e": -1.8, "binding_energy_eV": {"r²SCAN+rVV10": -6.78, "rev-vdW-DF2": -6.31, "optB88-vdW": -6.23, "spread": "0.55 eV (8%)"}, "vibrations": "calculated", "desorption": {"log10_prefactor_per_second_at_400_C": 17.4, "log10_rate_constant_per_second": {"r²SCAN+rVV10": [-46.6, -32.3, -23.3], "rev-vdW-DF2": [-42.0, -28.8, -20.4], "optB88-vdW": [-41.3, -28.2, -19.9], "spread": [5.3, 4.1, 3.4]}}}, "fastest_reaction_by_r²SCAN+rVV10_at_400_C": {"equation": "MoCl₅ → MoCl₄* + Cl*", "doubts": ["Some of these results are doubtful; see the notes after them."], "sort": "scission of its Mo–Cl bond", "bader_charge_of_the_gas's_atoms_at_its_end_e": -2.19, "reaction_energy_eV": {"r²SCAN+rVV10": -7.56, "rev-vdW-DF2": -6.98, "optB88-vdW": -6.85, "spread": "0.71 eV (9%)"}, "vibrations": "calculated", "notes_on_the_results": {"doubts": ["No barrier was found on the path to its product, so its rate is an upper limit."]}}, "log10_rate_of_the_fastest_reaction_per_site_per_second": {"r²SCAN+rVV10": [4.1, 4.1, 4.0], "rev-vdW-DF2": [4.1, 4.1, 4.0], "optB88-vdW": [4.1, 4.1, 4.0], "spread": [0.0, 0.0, 0.0]}, "notes_on_the_results": {"doubts": ["The search for poses also met a reacted state (MoCl₅ → MoCl₃* + Cl* + Cl*) at about -7.7 eV in r²SCAN+rVV10, below the bound molecule and every product on the surface that is given. No path to it is given, so the molecule may be held more firmly than these values and rates suggest."]}}, "SiO₂": {"cell": "1.45 nm², 101 atoms before the gas, 1×1 k-points and 540 eV", "whole_molecule": {"held_by": "1 bond between its Mo and the face's O and 1 hydrogen bond between its Cl and the face's H", "shortest_distances_Å": {"its Mo to the face's O": 2.28, "its Cl to the face's H": 2.11}, "bader_charge_of_the_bound_molecule_e": -0.04, "binding_energy_eV": {"r²SCAN+rVV10": -1.08, "rev-vdW-DF2": -0.9, "optB88-vdW": -1.18, "HSE06-D3(BJ)": -1.15, "spread": "0.28 eV (26%)"}, "vibrations": "calculated", "desorption": {"log10_prefactor_per_second_at_400_C": 17.6, "log10_rate_constant_per_second": {"r²SCAN+rVV10": [8.3, 10.4, 11.7], "rev-vdW-DF2": [10.0, 11.7, 12.8], "optB88-vdW": [7.4, 9.7, 11.1], "HSE06-D3(BJ)": [7.6, 9.9, 11.3], "spread": [2.6, 2.0, 1.7]}}}, "fastest_reaction_by_r²SCAN+rVV10_at_400_C": {"equation": "O–H* + MoCl₅ → O–MoCl₄* + HCl", "doubts": ["Some of these results are doubtful; see the notes after them."], "sort": "exchange of its Cl with the face's O–H", "lengths_at_its_top_Å": {"O–H, parting": 1.83, "H–Cl, forming": 1.31, "Mo–O, forming": 1.96}, "barrier_eV": {"r²SCAN+rVV10": 0.66, "rev-vdW-DF2": 0.6, "optB88-vdW": 0.56, "HSE06-D3(BJ)": 0.64, "spread": "0.10 eV (15%)"}, "top_eV": {"r²SCAN+rVV10": -0.41, "rev-vdW-DF2": -0.31, "optB88-vdW": -0.62, "HSE06-D3(BJ)": -0.51, "spread": "0.31 eV (76%)"}, "reaction_energy_with_the_by_product_in_the_gas_eV": {"r²SCAN+rVV10": -0.2, "rev-vdW-DF2": -0.15, "optB88-vdW": -0.4, "HSE06-D3(BJ)": -0.35, "spread": "0.25 eV (125%)"}, "the_same_with_the_product_settled_to_a_lower_form_which_the_rates_do_not_use_eV": {"r²SCAN+rVV10": -0.67, "rev-vdW-DF2": -0.5, "optB88-vdW": -0.65, "HSE06-D3(BJ)": -0.72, "spread": "0.22 eV (33%)"}, "desorption_barrier_of_the_by_product_eV": {"r²SCAN+rVV10": 0.34, "rev-vdW-DF2": 0.31, "optB88-vdW": 0.4, "HSE06-D3(BJ)": 0.37, "spread": "0.09 eV (26%)"}, "vibrations": "calculated", "log10_prefactor_per_second_at_400_C": 13.3, "notes_on_the_results": {"doubts": ["Another proposed path, which might be lower, came to nothing in DFT."]}}, "log10_rate_of_the_fastest_reaction_per_site_per_second": {"r²SCAN+rVV10": [3.1, 2.3, 1.8], "rev-vdW-DF2": [2.2, 1.6, 1.2], "optB88-vdW": [4.1, 3.7, 3.1], "HSE06-D3(BJ)": [3.8, 3.0, 2.4], "spread": [1.9, 2.1, 1.9]}, "other_reactions": [{"equation": "MoCl₅ → MoCl₄* + Cl*", "no_result": "DFT followed it, but its top, its product or its rate was unsound, so its values are left out. As calculated it wasn't clearly faster than those that are given, though it might be."}]}}, "inhibitor_on_the_clean_surfaces": {"Mo(110)": {"cell": "1.12 nm², 64 atoms before the gas, 3×3 k-points and 510 eV", "whole_molecule": {"held_by": "2 bonds between its Cl and the face's Mo", "shortest_distances_Å": {"its Cl to the face's Mo": 2.7}, "bader_charge_of_the_bound_molecule_e": -0.15, "binding_energy_eV": {"r²SCAN+rVV10": -1.02, "rev-vdW-DF2": -0.88, "optB88-vdW": -0.97, "spread": "0.14 eV (14%)"}, "vibrations": "calculated", "desorption": {"log10_prefactor_per_second_at_400_C": 17.3, "log10_rate_constant_per_second": {"r²SCAN+rVV10": [8.5, 10.5, 11.7], "rev-vdW-DF2": [9.8, 11.5, 12.6], "optB88-vdW": [8.9, 10.8, 12.0], "spread": [1.3, 1.0, 0.9]}}}, "fastest_reaction_by_r²SCAN+rVV10_at_400_C": {"equation": "Si(nPr)Cl₃ → SiC₃H₇* + Cl* + Cl* + Cl*, in which further bonds part too", "doubts": ["Some of these results are doubtful; see the notes after them."], "sort": "scission of its Si–Cl bond", "bader_charge_of_the_gas's_atoms_at_its_end_e": -2.17, "reaction_energy_eV": {"r²SCAN+rVV10": -5.92, "rev-vdW-DF2": -5.42, "optB88-vdW": -5.31, "spread": "0.61 eV (10%)"}, "vibrations": "calculated", "notes_on_the_results": {"doubts": ["No barrier was found on the path to its product, so its rate is an upper limit.", "Bonds other than its own changed too, and the energies include that.", "Its reaction energy is that of a lower form of the product, to which no way was calculated."]}}, "log10_rate_of_the_fastest_reaction_per_site_per_second": {"r²SCAN+rVV10": [5.2, 5.2, 5.1], "rev-vdW-DF2": [5.2, 5.2, 5.1], "optB88-vdW": [5.2, 5.2, 5.1], "spread": [0.0, 0.0, 0.0]}}, "SiO₂": {"cell": "1.45 nm², 101 atoms before the gas, 1×1 k-points and 540 eV", "whole_molecule": {"held_by": "2 hydrogen bonds between its Cl and the face's H", "shortest_distances_Å": {"its Cl to the face's H": 2.34}, "bader_charge_of_the_bound_molecule_e": 0.04, "binding_energy_eV": {"r²SCAN+rVV10": -0.82, "rev-vdW-DF2": -0.78, "optB88-vdW": -1.09, "HSE06-D3(BJ)": -0.99, "ωB97M-V": -0.88, "spread": "0.31 eV (38%)"}, "vibrations": "calculated", "desorption": {"log10_prefactor_per_second_at_400_C": 17.4, "log10_rate_constant_per_second": {"r²SCAN+rVV10": [10.8, 12.3, 13.2], "rev-vdW-DF2": [11.2, 12.6, "at once"], "optB88-vdW": [8.2, 10.3, 11.6], "HSE06-D3(BJ)": [9.3, 11.1, 12.2], "ωB97M-V": [10.3, 11.9, 12.9], "spread": [3.0, 2.3, null]}}}, "fastest_reaction_by_r²SCAN+rVV10_at_400_C": {"equation": "O–H* + Si(nPr)Cl₃ → O–Si(nPr)Cl₂* + HCl", "sort": "exchange of its Cl with the face's O–H", "lengths_at_its_top_Å": {"O–H, parting": 0.97, "Si–Cl, parting": 2.23, "H–Cl, forming": 2.19, "Si–O, forming": 1.95}, "barrier_eV": {"r²SCAN+rVV10": 1.28, "rev-vdW-DF2": 1.29, "optB88-vdW": 1.46, "HSE06-D3(BJ)": 1.38, "ωB97M-V": 1.34, "spread": "0.18 eV (14%)"}, "top_eV": {"r²SCAN+rVV10": 0.46, "rev-vdW-DF2": 0.51, "optB88-vdW": 0.36, "HSE06-D3(BJ)": 0.39, "ωB97M-V": 0.45, "spread": "0.15 eV (33%)"}, "reaction_energy_with_the_by_product_in_the_gas_eV": {"r²SCAN+rVV10": -0.51, "rev-vdW-DF2": -0.44, "optB88-vdW": -0.62, "HSE06-D3(BJ)": -0.58, "ωB97M-V": -0.56, "spread": "0.18 eV (35%)"}, "the_same_with_the_product_settled_to_a_lower_form_which_the_rates_do_not_use_eV": {"r²SCAN+rVV10": -0.67, "rev-vdW-DF2": -0.6, "optB88-vdW": -0.78, "HSE06-D3(BJ)": -0.76, "ωB97M-V": -0.71, "spread": "0.18 eV (27%)"}, "desorption_barrier_of_the_by_product_eV": {"r²SCAN+rVV10": 0.48, "rev-vdW-DF2": 0.46, "optB88-vdW": 0.54, "HSE06-D3(BJ)": 0.49, "ωB97M-V": 0.43, "spread": "0.11 eV (23%)"}, "vibrations": "calculated", "log10_prefactor_per_second_at_400_C": 11.4}, "log10_rate_of_the_fastest_reaction_per_site_per_second": {"r²SCAN+rVV10": [-6.5, -5.3, -4.5], "rev-vdW-DF2": [-7.0, -5.7, -4.8], "optB88-vdW": [-5.6, -4.6, -3.9], "HSE06-D3(BJ)": [-5.8, -4.8, -4.1], "ωB97M-V": [-6.4, -5.2, -4.5], "spread": [1.4, 1.1, 0.9]}}}, "inhibitor_layers": {"Mo(110)": {"form": "a layer of SiC₃H₇ and Cl from Si(nPr)Cl₃, held by Si–Mo bonds (Si(nPr)Cl₃ → SiC₃H₇* + 3 Cl*)", "doubts": ["Some of these results are doubtful; see the notes after them."], "molecules_in_the_cell": 3, "molecules_per_nm2": 2.0, "height_Å": 6.2, "bonds_to_the_face_of_its_largest_fragment": {"Si–Mo": {"for_each_molecule": 4.0, "mean_Å": 2.6}}, "share_of_the_face_hidden_from_above": 0.9, "widest_opening_from_above_Å": 1.6, "widest_opening_with_one_missing_Å": 4.1, "energy_of_adding_the_first_eV": {"r²SCAN+rVV10": -6.06, "rev-vdW-DF2": -5.64, "optB88-vdW": -5.54, "spread": "0.52 eV (9%)"}, "loss_by_heat": {"equation": "C₃H₇Si* → C₃H₇* + Si*", "doubts": ["Some of these results are doubtful; see the notes after them."], "top_eV": {"r²SCAN+rVV10": 2.07, "rev-vdW-DF2": 1.82, "optB88-vdW": 1.86, "spread": "0.25 eV (12%)"}, "reaction_energy_eV": {"r²SCAN+rVV10": 1.54, "rev-vdW-DF2": 1.33, "optB88-vdW": 1.38, "spread": "0.21 eV (14%)"}, "vibrations": "calculated and estimated", "log10_rate_of_crossing_its_top_per_molecule_per_second": {"r²SCAN+rVV10": [-6.0, -1.7, 1.1], "rev-vdW-DF2": [-3.6, 0.2, 2.6], "optB88-vdW": [-4.0, -0.1, 2.4], "spread": [2.4, 1.9, 1.5]}, "notes_on_the_results": {"doubts": ["By r²SCAN+rVV10 at 400 °C its product mostly falls back, so its rate of crossing is an upper limit on its decomposing by this path.", "In C₃H₇Si* → C₃H₇* + Si* nothing was followed to the gas. Its products lie where the path ended, which may be far above their lowest places. So the molecule may decompose nearly as fast as it crosses that top."]}}, "notes_on_the_results": {"doubts": ["A lone molecule's first product reacted further as DFT relaxed it, and the layer is of what it became. In a crowded layer that might not happen."]}}, "SiO₂": {"form": "a layer of SiC₃H₇Cl₂ from Si(nPr)Cl₃, held by Si–O bonds, in place of some of the face's H (Si(nPr)Cl₃ + H* → SiC₃H₇Cl₂* + HCl)", "molecules_in_the_cell": 4, "molecules_per_nm2": 2.8, "height_Å": 4.1, "bonds_to_the_face": {"Si–O": {"for_each_molecule": 1.0, "mean_Å": 1.63}}, "share_of_the_face_hidden_from_above": 0.9, "widest_opening_from_above_Å": 2.2, "widest_opening_with_one_missing_Å": 4.4, "face's_protons_left_in_the_cell": {"O–H": 2}, "energy_of_adding_the_first_eV": {"r²SCAN+rVV10": -0.7, "rev-vdW-DF2": -0.65, "optB88-vdW": -0.85, "HSE06-D3(BJ)": -0.8, "ωB97M-V": -0.76, "spread": "0.20 eV (29%)"}, "notes_on_the_results": {"doubts": ["By r²SCAN+rVV10 this form wouldn't be taken up in 100 s at 100 Pa and then stay for a second, between 100 and 300 °C, so the layer may not form."]}}}, "precursor_on_a_full_layer": {"Mo(110)": {"note": "These take the layer as given, though r²SCAN+rVV10 doesn't show it to stay at 550 °C.", "cell": "1.54 nm², with 130 atoms in the slab and its layer, 2×2 k-points and a cutoff of 510 eV", "doubts": ["Some of these results are doubtful; see the notes after them."], "not_searched": ["The products of scission of its Mo–Cl bond didn't keep their bonds as DFT relaxed them."], "whole_molecule": {"held_by": "bonding of its Cl to the face's Mo and bonding of its Mo to an inhibitor's Cl", "shortest_distances_Å": {"its Cl to the face's Mo": 2.47}, "height_of_its_Mo_above_the_undisturbed_layer's_highest_heavy_atom_Å": -2.2, "bader_charge_of_the_bound_molecule_e": -1.33, "binding_energy_eV": {"r²SCAN+rVV10": -2.34, "rev-vdW-DF2": -1.73, "optB88-vdW": -1.85, "spread": "0.61 eV (26%)"}, "vibrations": "estimated", "desorption": {"log10_prefactor_per_second_at_400_C": 18.1, "log10_rate_constant_per_second": {"r²SCAN+rVV10": [-3.2, 1.6, 4.6], "rev-vdW-DF2": [2.7, 6.2, 8.3], "optB88-vdW": [1.5, 5.2, 7.5], "spread": [5.9, 4.6, 3.7]}}}, "fastest_reaction_by_r²SCAN+rVV10_at_400_C": {"doubts": ["Some of these results are doubtful; see the notes after them."], "sort": "an attack across the Si–Mo bond that anchors the inhibitor", "lengths_at_its_top_Å": {"Si–Mo, parting": 2.5, "Si–Cl, forming": 2.97}, "reaction_energy_with_the_by_product_in_the_gas_eV": {"r²SCAN+rVV10": 0.31, "rev-vdW-DF2": 0.2, "optB88-vdW": 0.21, "spread": "0.11 eV (35%)"}, "desorption_barrier_of_the_by_product_eV": {"r²SCAN+rVV10": 2.11, "rev-vdW-DF2": 1.82, "optB88-vdW": 1.87, "spread": "0.29 eV (14%)"}, "vibrations": "estimated", "log10_prefactor_per_second_at_400_C": 13.2, "notes_on_the_results": {"doubts": ["A constrained structure stands in for its transition state, so its rate is rough.", "Its top is a structure with its reacting bonds held near the proposed lengths, since DFT's own scan from there met no smooth crest (a tenth of such scans rose by over 0.2 eV and then fell).", "Its own way in had a hump, which isn't counted, since in the learned potential another pose gets to the face more easily. No path between the two was searched.", "Other bonds changed too, or an inhibitor was pushed up, and the energies include that."]}}, "log10_rate_of_the_fastest_reaction_per_site_per_second": {"r²SCAN+rVV10": [-5.0, 0.1, 2.7], "rev-vdW-DF2": [1.6, 2.7, 2.1], "optB88-vdW": [-0.8, 1.1, 0.8], "spread": [6.6, 2.6, 1.9]}, "notes_on_the_results": {"doubts": ["The search moved inhibitors by up to 2.0 Å across the face, and the energies include that. No barrier to those moves was calculated, so the layer may block more than this shows."]}}, "SiO₂": "It wasn't calculated, since this layer isn't shown to stay at any of these temperatures, by any of the methods."}, "precursor_on_a_layer_with_one_molecule_missing": {"Mo(110)": {"note": "These take the layer as given, though r²SCAN+rVV10 doesn't show it to stay at 550 °C.", "cell": "1.54 nm², with 116 atoms in the slab and its layer, 2×2 k-points and a cutoff of 510 eV", "doubts": ["Some of these results are doubtful; see the notes after them."], "not_searched": ["No further reaction was searched, since in the learned potential the precursor reacts freely with the face itself."], "whole_molecule": {"held_by": "bonding of its Mo to the face's Mo and bonding of its Cl to the face's Mo", "shortest_distances_Å": {"its Cl to the face's Mo": 2.47, "its Mo to the face's Mo": 2.59}, "height_of_its_Mo_above_the_undisturbed_layer's_highest_heavy_atom_Å": -2.0, "bader_charge_of_the_bound_molecule_e": -1.8, "binding_energy_eV": {"r²SCAN+rVV10": -5.5, "rev-vdW-DF2": -5.0, "optB88-vdW": -4.82, "spread": "0.68 eV (12%)"}, "vibrations": "estimated", "desorption": {"log10_prefactor_per_second_at_400_C": 18.1, "log10_rate_constant_per_second": {"r²SCAN+rVV10": [-33.6, -22.1, -14.8], "rev-vdW-DF2": [-28.8, -18.3, -11.7], "optB88-vdW": [-27.1, -17.0, -10.6], "spread": [6.5, 5.1, 4.2]}}}, "fastest_reaction_by_r²SCAN+rVV10_at_400_C": {"equation": "MoCl₅ → its products* (Mo–Cl parted)", "doubts": ["Some of these results are doubtful; see the notes after them."], "sort": "the reaction of a pose as DFT relaxed it", "reaction_energy_eV": {"r²SCAN+rVV10": -5.91, "rev-vdW-DF2": -5.4, "optB88-vdW": -5.33, "spread": "0.58 eV (10%)"}, "vibrations": "estimated", "notes_on_the_results": {"doubts": ["No barrier was found on the path to its product, so its rate is an upper limit.", "That nothing hinders its way from the gas is the learned potential's finding alone.", "The search met a form of the layer that lies 0.29 eV below the one that it was given, and its energies count from that.", "The search moved inhibitors by up to 2.6 Å across the face, and the energies include that. No barrier to those moves was calculated, so the layer may block more than this shows."]}}, "log10_rate_of_the_fastest_reaction_per_site_per_second": {"r²SCAN+rVV10": [4.1, 4.1, 4.0], "rev-vdW-DF2": [4.1, 4.1, 4.0], "optB88-vdW": [4.1, 4.1, 4.0], "spread": [0.0, 0.0, 0.0]}, "other_reactions": [{"equation": "MoCl₅ → MoCl₄* + Cl*", "doubts": ["Some of these results are doubtful; see the notes after them."], "r²SCAN+rVV10": {"top_eV": -5.11, "reaction_energy_eV": -5.78}, "notes_on_the_results": {"doubts": ["At 400 °C its product mostly falls back.", "Its saddle wasn't followed down to the reactants and the products.", "The search met a form of the layer that lies 0.29 eV below the one that it was given, and its energies count from that.", "The search moved inhibitors by up to 4.4 Å across the face, and the energies include that. No barrier to those moves was calculated, so the layer may block more than this shows."]}}], "notes_on_the_results": {"doubts": ["The search met a form of the layer that lies 0.29 eV below the one that it was given, and its energies count from that.", "The search moved inhibitors by up to 2.4 Å across the face, and the energies include that. No barrier to those moves was calculated, so the layer may block more than this shows."]}}, "SiO₂": "It wasn't calculated, since this layer isn't shown to stay at any of these temperatures, by any of the methods."}, "comparison": {"about": "These are calculated steps on ideal slabs, and no forecast of whether or where a film grows, even where the methods agree. A rule that we built on such steps called 22 of 50 published cases of selective deposition rightly (44%), where always saying “no selectivity” gets 25. What follows comes from the same states as the rates above. The precursor's uptake is how often an empty site gains it for at least a second. Where the bound molecule stays that long, every collision is assumed to count, less any that a calculated saddle before that state turns back. Otherwise it's the collisions times the chance of its likeliest reaction that leaves its central atom there. It has a range where a product can fall back or carry that atom off, or where the whole molecule, if it ignored its neighbours, would fill most sites but leaves within a second, as the further step that uses that state up takes a second or no time. Where r²SCAN+rVV10 has a by-product leave within that second, its calculated exit is the further step, and gives no range. By our own criterion the inhibitor stays where a lone molecule takes the layer's form within 100 s at 100 Pa, and then can't return to the gas within a second. A form that loses an H to a metal, or an acidic one to a bare metallic nitride's N or a metal's adsorbed O (whose hop to the metal is assumed), stays instead unless it's over 0.2 eV uphill in free energy, with that H adsorbed or gone as H₂ at 0.1 Pa, and always where we lack the H's energy. The layer is then taken to be complete, unless heat removes one of its molecules, or takes one over the top of a scission on a metal (other than a β hydrogen's), within a second, which may only thin it, and the precursor then has no rate. Nor has it where a form that wouldn't last crosses such a top, or loses one of two fragments other than H, sooner than it returns to the gas. Otherwise, where no form stays the surface is taken to be clean, though a few molecules may still break there, and where only another form does, whose layer wasn't calculated, the precursor has no rate. A layer is full by our own cut-off on what a further molecule gains, and a missing molecule's site is as it was before the inhibitor came. Further bonds, cross-links and reactions of a molecule's leftover ligands are left out, and only a few sorts of loss were searched. A form that has given off a by-product is assumed not to return, though on a hydroxylated oxide it might, by taking a neighbouring OH's proton.", "the_inhibitor's_fate": {"Mo(110)": {"r²SCAN+rVV10": ["stays as fragments", "stays as fragments", "thins or decomposes"], "rev-vdW-DF2": ["stays as fragments", "thins or decomposes", "thins or decomposes"], "optB88-vdW": ["stays as fragments", "stays as fragments", "thins or decomposes"]}, "SiO₂": {"r²SCAN+rVV10": ["reacts too slowly to stay", "reacts too slowly to stay", "reacts too slowly to stay"], "rev-vdW-DF2": ["reacts too slowly to stay", "reacts too slowly to stay", "reacts too slowly to stay"], "optB88-vdW": ["reacts too slowly to stay", "reacts too slowly to stay", "reacts too slowly to stay"], "HSE06-D3(BJ)": ["reacts too slowly to stay", "reacts too slowly to stay", "reacts too slowly to stay"], "ωB97M-V": ["reacts too slowly to stay", "reacts too slowly to stay", "reacts too slowly to stay"]}}, "log10_of_the_precursor's_uptake_on_Mo(110)_over_that_on_SiO₂": {"without the inhibitor": {"r²SCAN+rVV10": [1.0, 1.8, 2.2], "rev-vdW-DF2": [2.0, 2.5, 2.8], "optB88-vdW": [0.0, 0.4, 1.0], "spread": [2.0, 2.1, 1.8]}}, "at_400_C": {"the inhibitor": "By r²SCAN+rVV10, on Mo(110) the inhibitor stays as fragments, and on SiO₂ it reacts too slowly to stay. On Mo(110) heat breaks up a better-held molecule of the layer in very roughly 10^2 s (C₃H₇Si* → C₃H₇* + Si*, +1.5 eV), though its fragments lie so high, where its path ended, that they would nearly always rejoin. What that leaves can differ from the calculated gap. On Mo(110) the layer is of what a lone molecule went on to become (Si(nPr)Cl₃ → SiC₃H₇* + 3 Cl*) after scission of its Si–Cl bond, which might not happen in a crowd. On Mo(110) no rate is given for the layer's loss by H₂. By rev-vdW-DF2, on Mo(110) it thins or decomposes. The film's own surface is like Mo(110), so in this model further doses of the inhibitor would fare on the film as they do there.", "without the inhibitor": "By r²SCAN+rVV10, on Mo(110) the precursor binds by 6.8 eV and stays, and is assumed to be taken up at every collision, which is an upper limit, as any barrier on its way in is left out. On SiO₂ the precursor is taken up by reacting (O–H* + MoCl₅ → O–MoCl₄* + HCl), at about 10^2 s⁻¹. On SiO₂ that reaction may have an easier way than the one that is given, so the rate may be too low. Its calculated uptake is at least tenfold faster on Mo(110) by r²SCAN+rVV10 and rev-vdW-DF2, but within tenfold on the two by optB88-vdW. It's over 1 s⁻¹ on both by all 3 methods."}}, "run_times": {"about": "Measured hours of all the calculations that this pair draws on, most of which other records share. A card is a GPU.", "programs": ["dft", "dft", "PET-MAD-S 1.6.0", "simple-dftd3 1.7"], "r²SCAN+rVV10": {"core_hours": 1090.05}, "rev-vdW-DF2": {"core_hours": 96.59}, "optB88-vdW": {"core_hours": 114.13}, "HSE06-D3(BJ)": {"core_hours": 1.68, "card_hours": 0.12}, "ωB97M-V": {"core_hours": 1.12, "card_hours": 0.11}, "searches, and other runs": {"core_hours": 214.36, "card_hours": 0.18}}}